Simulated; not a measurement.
{"formula": "NaYbF4", "space_group": "P1", "property": "Bader charges", "method": {"name": "r²SCAN, with Bader's analysis of the density", "program": "our DFT code", "known_error": "In our tests on over 100 crystals, our DFT code's and VASP's mean charges of an element differed by 0.01 e in the median, and by about 0.3 e at most, in perchlorates, where our DFT code's match a calculation with all the electrons."}, "notes": ["A Bader charge is not an oxidation state: in a salt it's usually smaller, and in an alloy it also counts how the atoms share the space.", "Our own script averages the atoms' charges, and gives any maximum of the density on a bond between two like atoms of a non-metal or metalloid to those atoms.", "The values leave out spin–orbit coupling.", "The remaining notes are on the crystal's structure and ground state.", "r²SCAN binds trivalent Yb too weakly, by about 0.6 eV for each Yb atom beyond its usual error, and divalent YbCl₂ by 0.4, in our tests against measurement. It also puts Yb's filled 4f levels too high, which narrows the gap of a compound of divalent Yb or closes it.", "Beside the open 4f shell of trivalent Ce, Eu or Yb, the gap in r²SCAN usually opens at the 4f levels, and was 4 to 8 times too narrow in our tests on five oxides.", "With spin–orbit coupling a gap in r²SCAN is usually too narrow, so it needn't be nearer the real one than the gap without.", "r²SCAN can choose the wrong magnetic order, or give one to a crystal that really has none."], "caution": "The crystal's structure or ground state is in some doubt; see the notes after the results.", "values": {"mean_charges_e": {"Na": 0.91, "Yb": 2.35, "F": -0.82}, "mean_basin_volumes_Å3": {"Na": 8.1, "Yb": 11.2, "F": 12.7}}, "structure": {"cell": {"a": 5.919, "b": 6.844, "c": 6.847, "alpha": 60.95, "beta": 64.5, "gamma": 64.4}, "sites": [["Na", "1a", 0, 0, 0], ["Na", "1a", -0.0007, 0.4806, 0.4894], ["Na", "1a", 0.6649, 0.4217, 0.2315], ["Yb", "1a", 0.3353, 0.4949, 0.823], ["Yb", "1a", 0.3342, 0.9975, 0.319], ["Yb", "1a", 0.6704, 0.9159, 0.73], ["F", "1a", 0.0897, 0.7339, 0.5525], ["F", "1a", 0.0935, 0.2404, 0.0667], ["F", "1a", 0.3153, 0.8839, 0.7035], ["F", "1a", 0.3137, 0.3772, 0.2008], ["F", "1a", 0.3793, 0.2749, 0.6399], ["F", "1a", 0.3883, 0.819, 0.0927], ["F", "1a", 0.5845, 0.6254, 0.4541], ["F", "1a", 0.6091, 0.1297, 0.9457], ["F", "1a", 0.6931, 0.5424, 0.8245], ["F", "1a", 0.695, 0.0041, 0.3592], ["F", "1a", 0.931, 0.1558, 0.5186], ["F", "1a", 0.9299, 0.7024, 0.9733]], "relaxed_in": "r²SCAN", "starting_structure": "a guess, made by putting other elements into another crystal's structure, and relaxing or resizing it with learned potentials"}, "ground_state": {"method": "r²SCAN", "program": "our DFT code", "energy_above_hull_meV_per_atom": 5, "magnetic_order": "ferromagnetic", "kind_of_order_is_decided_in_this_method": false}, "notes_on_the_results": {"notes": ["The remaining notes are on the crystal's structure and ground state.", "The crystal lies 5 meV per atom above another structure of this formula, one from the Materials Project in space group I4_1/amd.", "The magnetic order is undecided, since the lowest states are too close to rank with confidence."]}, "run_times": {"this_property": ["Our DFT code, r²SCAN single point with Bader charges (18 atoms, 192 k-points, spin-polarised): 19 min on 16 vCPUs (Intel Xeon)."]}}